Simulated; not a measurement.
{"formula": "Mn2TiF8", "space_group": "C2/m", "property": "magnetic ground state among collinear orders", "method": {"name": "r²SCAN+U (U = 1.7 eV on Mn and 1.4 eV on Ti)", "program": "dft", "known_error": "On oxides and halides with a U in our tests, it told rightly whether a magnet has a net moment or is an antiferromagnet in 158 of 184, missed measured ordered moments by 0.3 μB on average, and gave an order to 10 of 11 that really have none. Its competing phases and elements may have used any of our builds. Put on one zero, their energies agreed within 0.13 meV per atom in nine of ten, but about one magnetic run in fifty ended in another state."}, "notes": ["The moments are spins alone, and a site's is that within a sphere whose radius is about 0.4 of its atom's shortest bond.", "A label such as F2 counts that element's sites, in the structure's order.", "In our tests on five chlorides and bromides, the gap in r²SCAN with a U was up to 1.5 eV too narrow. We have tested no fluoride, whose gap may be several eV too narrow."], "caution": "Some of these results are doubtful; see the notes after them.", "structure": {"cell": {"a": 9.044, "b": 6.912, "c": 4.392, "beta": 104.69}, "sites": [["Mn", "4i", 0.3549, 0, 0.666], ["Ti", "2a", 0, 0, 0], ["F", "4i", 0.137, 0, 0.751], ["F", "4i", 0.4063, 0, 0.214], ["F", "8j", 0.1225, 0.1927, 0.247]], "relaxed_in": "r²SCAN+U (U = 1.7 eV on Mn and 1.4 eV on Ti)", "starting_structure": "a calculated one from the Alexandria database"}, "values": {"magnetic_order": "antiferromagnetic", "kind_of_order_is_decided_in_this_method": true, "net_moment_μB_per_formula_unit": 0.0, "site_moments_μB": {"Mn": [4.24, -4.24], "F2": [0.04, -0.04]}, "list_of_orders": [{"order": "the ground state's order (spins opposed in none of the Mn–Mn pairs at 3.31 Å, all at 3.40 Å, all at 4.03 Å and all at 4.39 Å)", "energy_meV_per_magnetic_atom": -3.5}, {"order": "spins opposed in none of the Mn–Mn pairs at 3.31 Å, all at 3.40 Å, none at 4.03 Å and all at 4.39 Å", "energy_meV_per_magnetic_atom": -3.5}, {"order": "spins opposed in none of the Mn–Mn pairs at 3.31 Å, all at 3.40 Å, half at 4.03 Å and all at 4.39 Å", "energy_meV_per_magnetic_atom": -3.2}, {"order": "spins opposed in all of the Mn–Mn pairs at 3.31 Å, none at 3.40 Å, half at 4.03 Å and all at 4.39 Å", "energy_meV_per_magnetic_atom": -3.1}, {"order": "parallel spins", "energy_meV_per_magnetic_atom": 0}]}, "ground_state": {"method": "r²SCAN+U", "program": "dft", "energy_above_hull_meV_per_atom": 42}, "notes_on_the_results": {"notes": ["By their coarse meshes of k-points, the list's energies can be several meV off.", "Spins are parallel out to 3.31 Å, and opposed in all of the Mn–Mn pairs at 3.40 Å and in all at 4.03 Å. The pairs that F bridges at over 140° are Mn–F–Mn at 4.39 Å (157°), all opposed.", "This is the lowest state found from 12 collinear starts. The list's distances and energies, per Mn, are from rougher runs with fewer k-points, on the structure relaxed from parallel spins. With the full k-points, and relaxed only where that promised a gain, this state lies 3.5 meV per Mn below parallel spins. Relaxing this order promised next to no gain, so its structure is the one to which the parallel start relaxed. The list leaves out further states, from −2.8 up."]}}